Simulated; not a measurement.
{"material": "amorphous Si₂Ta₂O₉ on InGaP₂", "family": "amorphous insulators on silicon, germanium and other cubic channels", "design": {"channel": "InGaP2", "host": "Ta", "guest": "Si", "share": 0.5, "nitrogen": 0}, "what": "one cell of amorphous Si₂Ta₂O₉", "formula": "Ta16O72Si16", "method": "Quenched from the melt with the learned potential PET-MAD, which also gave the vibrations, and relaxed with its cell in r²SCAN (our DFT code). The gap with vibrations is from one snapshot, so its difference from the gap at rest is noisy. A gap is at Γ. It passes over one filled level for every 20 anions, and up to as many empty ones that are spread over fewer than ten atoms. The optical permittivity is from r²SCAN in VASP.", "check_against_measurements": {"summary": "This method failed its check, against internal photoemission from one group on 12 channels and photoemission from seven groups on silicon. Between channels, a change in the insulator's conduction edge over the channel's valence edge was 0.68 eV off (root mean square), where 0.5 was allowed and predicting no change gives 0.70. A change of insulator was 0.69 eV off for electrons, against 0.64, and 0.87 for holes, against 0.92. Without silica, both were about twice as far off as predicting no change. Against internal photoemission, the conduction edges of insulators other than silica lay 0.5 eV too low on silicon, on average, and 0.5 eV too high on germanium. Barriers for holes were 0.7 eV too high on average, and Al₂O₃'s and HfO₂'s on silicon 0.9 to 2.3 eV too high. Nine of the alloy channels weren't compared, SiGe among them. The channel's gap, which the barrier for electrons subtracts, is unchecked, as are the density, the permittivity and the bonds.", "properties": {}}, "caveats": ["By our own rule, a cell is partly crystallised if its cations' strongest Bragg peak is over half a perfect crystal's. Glassy ones have 0.15 to 0.4 of it, and some lie between.", "The hybrid's gaps of these glasses can miss those of real films by about 2 eV either way. Silica's is 9.9 eV against a measured 8.9 (Afanas'ev and Stesmans, 2000)."], "quench_ps": 13.8, "partly_crystallised": false, "density_g_cm3": 4.215, "optical_permittivity_zz": 2.763, "gap_ev": {"r2scan": 4.291, "hse06": 5.408, "dielectric_dependent_pbe0": 7.269, "dielectric_dependent_pbe0_with_vibrations": 7.24}, "cations": {"Si": {"anions_around": 4.0, "median_bond_angstrom": 1.622}, "Ta": {"anions_around": 5.188, "median_bond_angstrom": 1.925}}, "largest_force_left_ev_angstrom": 0.05, "structure_from_learned_potential": {"lattice_angstrom": [[12.04, 0.0, 0.0], [0.0, 12.04, 0.0], [0.0, 0.0, 12.04]], "sites_fractional": [["Si", 0.3513, 0.0779, 0.3535], ["O", 0.907, 0.1221, 0.7153], ["O", 0.8243, 0.4119, 0.6436], ["Si", 0.8048, 0.291, 0.9966], ["O", 0.4008, 0.1969, 0.3182], ["O", 0.8734, 0.3687, 0.9029], ["O", 0.4007, 0.0508, 0.0519], ["O", 0.6473, 0.2662, 0.7525], ["O", 0.4851, 0.6591, 0.421], ["O", 0.0006, 0.7577, 0.9404], ["O", 0.2958, 0.022, 0.2429], ["O", 0.9716, 0.0743, 0.9242], ["O", 0.2371, 0.8039, 0.7664], ["O", 0.6045, 0.6834, 0.793], ["Ta", 0.8309, 0.0616, 0.8422], ["Si", 0.0188, 0.8477, 0.5025], ["O", 0.09, 0.2941, 0.9029], ["O", 0.1326, 0.8046, 0.5609], ["Si", 0.2972, 0.7649, 0.8791], ["Ta", 0.6226, 0.7068, 0.3556], ["O", 0.8666, 0.1958, 0.3147], ["Si", 0.5424, 0.8011, 0.1048], ["Ta", 0.1147, 0.127, 0.9531], ["O", 0.1055, 0.4651, 0.5001], ["O", 0.3507, 0.8758, 0.9409], ["O", 0.2104, 0.7076, 0.9654], ["O", 0.6438, 0.5517, 0.332], ["Ta", 0.1192, 0.725, 0.2729], ["O", 0.5201, 0.1145, 0.9016], ["O", 0.776, 0.7185, 0.3952], ["O", 0.0611, 0.5443, 0.9498], ["O", 0.601, 0.4131, 0.504], ["Ta", 0.2895, 0.9339, 0.1172], ["Si", 0.1532, 0.1764, 0.4406], ["O", 0.1834, 0.9999, 0.0176], ["O", 0.2681, 0.1994, 0.9541], ["O", 0.3955, 0.6786, 0.8526], ["O", 0.7435, 0.2372, 0.5187], ["Ta", 0.9942, 0.2406, 0.2227], ["Si", 0.814, 0.2742, 0.4091], ["O", 0.2639, 0.6521, 0.6146], ["Si", 0.6154, 0.9504, 0.7023], ["Ta", 0.6868, 0.3506, 0.6248], ["Ta", 0.4901, 0.9684, 0.9394], ["O", 0.4399, 0.2787, 0.1213], ["O", 0.2541, 0.0859, 0.4453], ["Si", 0.8295, 0.6869, 0.5131], ["O", 0.3984, 0.8262, 0.5281], ["O", 0.5349, 0.5188, 0.9185], ["Ta", 0.0151, 0.4169, 0.8679], ["Ta", 0.9474, 0.7939, 0.8003], ["Si", 0.7052, 0.7153, 0.7132], ["Ta", 0.9681, 0.4477, 0.5621], ["O", 0.3047, 0.3893, 0.2521], ["O", 0.5196, 0.3773, 0.2997], ["O", 0.4525, 0.3178, 0.8801], ["O", 0.0791, 0.1548, 0.3308], ["O", 0.5936, 0.8451, 0.4308], ["O", 0.9097, 0.5799, 0.5057], ["O", 0.2107, 0.2963, 0.4292], ["O", 0.3054, 0.5315, 0.4275], ["O", 0.1371, 0.0975, 0.7846], ["O", 0.2539, 0.7426, 0.3601], ["O", 0.6909, 0.8434, 0.6768], ["O", 0.8424, 0.9075, 0.8614], ["O", 0.6207, 0.4659, 0.7253], ["O", 0.6838, 0.3515, 0.9827], ["Ta", 0.0427, 0.0641, 0.6657], ["O", 0.7784, 0.1664, 0.9472], ["O", 0.6142, 0.7583, 0.2085], ["O", 0.42, 0.8384, 0.145], ["O", 0.8237, 0.6986, 0.7766], ["O", 0.5947, 0.9123, 0.0405], ["O", 0.5433, 0.7112, 0.007], ["O", 0.0254, 0.804, 0.372], ["O", 0.0278, 0.4355, 0.7161], ["O", 0.0174, 0.9154, 0.7321], ["O", 0.0147, 0.9781, 0.5254], ["O", 0.0586, 0.676, 0.1297], ["O", 0.8763, 0.29, 0.1081], ["O", 0.449, 0.0008, 0.3995], ["O", 0.0725, 0.1792, 0.0993], ["Si", 0.4142, 0.3127, 0.2515], ["Ta", 0.5923, 0.3832, 0.8555], ["O", 0.5465, 0.9852, 0.5933], ["O", 0.5248, 0.913, 0.7976], ["O", 0.9243, 0.3378, 0.462], ["O", 0.7249, 0.6547, 0.5939], ["Si", 0.494, 0.9131, 0.4906], ["O", 0.1232, 0.5763, 0.308], ["Si", 0.622, 0.4253, 0.3706], ["Si", 0.172, 0.7347, 0.6689], ["Ta", 0.3388, 0.6815, 0.4741], ["Si", 0.5205, 0.647, 0.8911], ["O", 0.908, 0.7882, 0.5577], ["O", 0.0929, 0.1729, 0.5619], ["O", 0.1907, 0.8322, 0.176], ["O", 0.7359, 0.3605, 0.3415], ["Si", 0.0848, 0.6699, 0.9997], ["O", 0.0576, 0.6927, 0.7293], ["O", 0.6957, 0.0421, 0.7569], ["Ta", 0.1957, 0.4383, 0.3614], ["Ta", 0.4128, 0.2075, 0.9866], ["O", 0.0652, 0.3682, 0.2623]]}, "structure_after_r2scan": {"lattice_angstrom": [[12.239, -0.117, -0.099], [-0.117, 12.291, -0.121], [-0.099, -0.121, 11.78]], "sites_fractional": [["Si", 0.3477, 0.0821, 0.3598], ["O", 0.9055, 0.1107, 0.7095], ["O", 0.8265, 0.4183, 0.6424], ["Si", 0.8115, 0.2948, 0.99], ["O", 0.3997, 0.198, 0.3254], ["O", 0.8816, 0.3662, 0.895], ["O", 0.3983, 0.0491, 0.054], ["O", 0.6508, 0.2707, 0.754], ["O", 0.4878, 0.6553, 0.4433], ["O", 0.01, 0.7576, 0.9367], ["O", 0.2927, 0.0241, 0.2461], ["O", 0.9751, 0.0792, 0.9233], ["O", 0.2366, 0.8033, 0.7666], ["O", 0.6073, 0.6803, 0.7963], ["Ta", 0.8352, 0.0596, 0.8427], ["Si", 0.0207, 0.8428, 0.4988], ["O", 0.0965, 0.2928, 0.9019], ["O", 0.1334, 0.8036, 0.5581], ["Si", 0.3008, 0.7628, 0.8775], ["Ta", 0.6173, 0.7051, 0.3672], ["O", 0.8634, 0.2016, 0.3081], ["Si", 0.5334, 0.7996, 0.1125], ["Ta", 0.1191, 0.1294, 0.9517], ["O", 0.0989, 0.4748, 0.4929], ["O", 0.3506, 0.8735, 0.9437], ["O", 0.2163, 0.7024, 0.9624], ["O", 0.6395, 0.5522, 0.3401], ["Ta", 0.1251, 0.7203, 0.2697], ["O", 0.5257, 0.1076, 0.9109], ["O", 0.7714, 0.7248, 0.3943], ["O", 0.0652, 0.5446, 0.9398], ["O", 0.6022, 0.4102, 0.5061], ["Ta", 0.2861, 0.9348, 0.1176], ["Si", 0.1513, 0.1839, 0.4438], ["O", 0.1832, 0.0035, 0.0177], ["O", 0.2741, 0.1922, 0.9442], ["O", 0.3973, 0.6802, 0.8454], ["O", 0.7461, 0.2431, 0.5143], ["Ta", 0.9947, 0.2442, 0.2209], ["Si", 0.81, 0.2808, 0.401], ["O", 0.2588, 0.6521, 0.6148], ["Si", 0.6141, 0.9457, 0.7092], ["Ta", 0.6916, 0.352, 0.6255], ["Ta", 0.4912, 0.9652, 0.9496], ["O", 0.4371, 0.273, 0.1238], ["O", 0.2507, 0.0972, 0.4495], ["Si", 0.8281, 0.6893, 0.5115], ["O", 0.392, 0.8277, 0.5302], ["O", 0.5305, 0.5195, 0.9172], ["Ta", 0.0229, 0.4118, 0.8634], ["Ta", 0.95, 0.7962, 0.7976], ["Si", 0.7044, 0.7167, 0.7153], ["Ta", 0.9651, 0.4555, 0.5575], ["O", 0.3012, 0.3804, 0.2543], ["O", 0.5139, 0.3794, 0.3011], ["O", 0.4621, 0.3108, 0.882], ["O", 0.0761, 0.1614, 0.3316], ["O", 0.5818, 0.8462, 0.4295], ["O", 0.9035, 0.5839, 0.5028], ["O", 0.2047, 0.3042, 0.4396], ["O", 0.3057, 0.5316, 0.4281], ["O", 0.1353, 0.0949, 0.7818], ["O", 0.2609, 0.7363, 0.3565], ["O", 0.6862, 0.841, 0.6801], ["O", 0.8504, 0.9087, 0.8626], ["O", 0.6271, 0.4661, 0.7279], ["O", 0.6945, 0.3577, 0.9815], ["Ta", 0.0408, 0.0597, 0.6603], ["O", 0.7842, 0.1711, 0.9426], ["O", 0.5986, 0.7483, 0.2168], ["O", 0.4149, 0.842, 0.15], ["O", 0.8237, 0.7041, 0.776], ["O", 0.5917, 0.9086, 0.0545], ["O", 0.5346, 0.7121, 0.0096], ["O", 0.0269, 0.7931, 0.3677], ["O", 0.0313, 0.4282, 0.7088], ["O", 0.0209, 0.913, 0.7281], ["O", 0.0187, 0.9721, 0.5161], ["O", 0.0644, 0.672, 0.1239], ["O", 0.8831, 0.2963, 0.1044], ["O", 0.4399, 0.0046, 0.4092], ["O", 0.0762, 0.1835, 0.0989], ["Si", 0.4103, 0.3096, 0.2552], ["Ta", 0.5953, 0.3867, 0.8587], ["O", 0.5435, 0.9805, 0.6002], ["O", 0.5275, 0.9081, 0.8062], ["O", 0.9189, 0.3492, 0.4522], ["O", 0.7225, 0.659, 0.5906], ["Si", 0.4866, 0.9133, 0.4934], ["O", 0.1334, 0.5734, 0.2985], ["Si", 0.6192, 0.4261, 0.3707], ["Si", 0.1691, 0.7344, 0.6674], ["Ta", 0.3399, 0.6801, 0.4783], ["Si", 0.5182, 0.6459, 0.8903], ["O", 0.9103, 0.7882, 0.5574], ["O", 0.0859, 0.1722, 0.5623], ["O", 0.19, 0.8324, 0.175], ["O", 0.7282, 0.3614, 0.3343], ["Si", 0.0907, 0.6677, 0.9916], ["O", 0.0553, 0.693, 0.7237], ["O", 0.6965, 0.0373, 0.7623], ["Ta", 0.1953, 0.4395, 0.3613], ["Ta", 0.4161, 0.2017, 0.9846], ["O", 0.0662, 0.3698, 0.2618]]}, "run_times": ["r²SCAN and HSE06 on the channel's crystal in our DFT code (8 atoms): 85 s on 16 vCPUs (Intel Xeon).", "melt, quench and vibrations of the glass with PET-MAD, 6 runs (104 atoms): 1,718 to 2,191 s each on 4 vCPUs (AMD EPYC).", "r²SCAN relaxation of the glass in our DFT code, 6 runs (104 atoms): 182 to 539 s each on 16 vCPUs (AMD EPYC, Intel Xeon).", "levels of the glass in our DFT code, once with HSE06 and twice with dielectric-dependent PBE0, 6 runs (104 atoms): 229 to 577 s each on 16 vCPUs (AMD EPYC, Intel Xeon).", "melt and quench of the insulator on the channel with PET-MAD, 10 runs (230 atoms): 535 to 1,407 s each on 16 vCPUs (AMD EPYC, Intel Xeon).", "r²SCAN relaxation of the stack in our DFT code, 10 runs (230 atoms): 149 to 795 s each on 16 vCPUs (AMD EPYC, Intel Xeon)."]}